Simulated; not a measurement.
{"formula": "BaSeO4", "space_group": "Pnma", "property": "surface energy and band edges", "of": {"face": "(1 0 0)", "termination": "O, with Se at 1.48 Å, 2 O at 1.62 Å and Ba at 2.53 Å beneath it as cut"}, "method": {"name": "r²SCAN on a slab", "program": "dft"}, "notes": ["The cut isn't flat, but goes round some atoms.", "The cut breaks 14.3 Ba–O (2.70 to 2.82 Å) bonds per nm², for the two new faces together.", "The slab is bare and stoichiometric. A learned potential (PET-OMat) chose its cut and starting positions, from which r²SCAN relaxed it.", "The remaining notes are on the crystal's structure and ground state.", "The gap in r²SCAN is typically 20 to 30% too narrow, by our tests."], "caution": "Some of these results are doubtful; see the notes after them.", "structure": {"cell": {"a": 9.043, "b": 5.694, "c": 7.383}, "sites": [["Ba", "4c", 0.1819, 0.25, 0.1583], ["Se", "4c", 0.0649, 0.25, 0.6847], ["O", "4c", 0.2022, 0.25, 0.5388], ["O", "4c", 0.4018, 0.25, 0.911], ["O", "8d", 0.0808, 0.0158, 0.8157]], "relaxed_in": "r²SCAN", "starting_structure": "a measured one from the Crystallography Open Database", "slab": {"atoms": 96, "thickness_A": 18.1, "surface_cell": {"a": 7.38, "b": 11.39, "gamma": 90.0}}}, "values": {"surface_energy_J_per_m2": null, "ionisation_energy_eV": null, "electron_affinity_eV": null}, "ground_state": {"method": "r²SCAN", "program": "dft", "energy_above_hull_meV_per_atom": 0, "magnetic_order": "none"}, "notes_on_the_results": {"notes": ["More than 3.5 Å below the face, neighbouring atoms move 0.7 Å against each other as the slab relaxes, so it may no longer be a piece of this crystal. So its figures are unreliable, and none is given as a value."], "on_the_method": {"known_error": "None applies, since it gives no value."}}, "run_times": {"this_property": ["The learned potential PET-OMat, first guess at the structure, which DFT may not use (24 atoms): 11 s on 4 vCPUs (AMD EPYC).", "The learned potential PET-OMat, screening and relaxations of candidate slabs, 3 runs (at most 128 atoms): from 3.7 min (1 face) to 17 min (12 faces) on 16 vCPUs (AMD EPYC), summing to 28 min.", "r²SCAN relaxation in a fixed cell, 7 runs (cell with vacuum): from 21 s (48 atoms, 6 k-points, 5 steps) to 2.4 min (96 atoms, 6 k-points, 9 steps) on 16 vCPUs (AMD EPYC), summing to 8.4 min.", "r²SCAN single point, 9 runs (cell with vacuum): from 16 s (48 atoms, 6 k-points) to 63 s (96 atoms, 6 k-points) on 16 vCPUs (AMD EPYC), summing to 5.5 min.", "r²SCAN single point, 5 runs: from 11 s (24 atoms, 36 k-points) to 49 s (48 atoms, 6 k-points, cell with vacuum) on 4 vCPUs (AMD EPYC), summing to 1.9 min.", "r²SCAN single point with band energies, 3 runs (cell with vacuum): from 79 s (72 atoms, 12 k-points, bands at 18 k-points) to 2.7 min (120 atoms, 6 k-points, bands at 14 k-points) on 16 vCPUs (AMD EPYC), summing to 6.1 min.", "r²SCAN single point with band energies, 2 runs (24 atoms, bands at 1 k-point): 14 s (18 k-points) and 17 s (24 k-points) on 4 vCPUs (AMD EPYC).", "HSE06 single point with band energies (24 atoms, 18 k-points, bands at 3 k-points): 29 s on 16 vCPUs (AMD EPYC).", "HSE06 single point (72 atoms, 2 k-points, cell with vacuum): 15 min on 32 vCPUs (AMD EPYC).", "HSE06 single point, 2 runs (48 atoms, 6 k-points, cell with vacuum): 11 to 13 min each on 16 vCPUs (AMD EPYC).", "Together these used 27 vCPU-hours.", "These runs were for 4 cuts of its faces together."]}}